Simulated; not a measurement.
{"formula": "AcGaIrO6", "space_group": "P312", "property": "band gap", "method": {"name": "HSE06, without phonons or spin–orbit coupling", "program": "dft", "known_error": "In our one test on a magnet of a 4d or 5d metal HSE06's gap was about 2 eV wider than the measured one, and in 44 magnetic insulators of 3d metals it missed by 0.7 eV on average."}, "notes": ["Whether the gap is direct is judged in the zone of the magnetic cell, which is twice as large as the crystal's primitive cell and folds its bands.", "Spin–orbit coupling, which is left out, may change this gap.", "The remaining notes are on the crystal's structure and ground state.", "The magnetic orders were compared without spin–orbit coupling, which is strong on Ir, and can change which is lowest.", "r²SCAN can choose the wrong magnetic order, or give one to a crystal that really has none."], "caution": "Some of these results are doubtful; see the notes after them.", "structure": {"cell": {"a": 5.181, "c": 5.366}, "sites": [["Ga", "1a", 0, 0, 0], ["Ac", "1d", "1/3", "2/3", 0.5], ["Ir", "1e", "2/3", "1/3", 0], ["O", "6l", 0.3412, 0.0471, 0.7982]], "relaxed_in": "r²SCAN", "starting_structure": "a calculated one from the Alexandria database"}, "values": {"band_gap_eV": 1.75, "gap_type": "indirect", "least_direct_gap_eV": 1.83, "band_gap_with_spin_orbit_eV": null}, "ground_state": {"method": "r²SCAN", "program": "dft", "energy_above_hull_meV_per_atom": 0, "band_gap_eV": 0.56, "band_gap_with_spin_orbit_eV": 0.5, "magnetic_order": "antiferromagnetic", "kind_of_order_is_decided_in_this_method": false}, "notes_on_the_results": {"notes": ["HSE06 can hold up moments and open a false gap in a compound of a 4d or 5d metal that is really a metal, as many ruthenates and molybdates are.", "HSE06 with spin–orbit coupling isn't set up here for magnets. The change that the coupling makes in r²SCAN would leave a gap of 1.69 eV, but what it does to this partly filled shell there needn't hold in HSE06.", "The remaining notes are on the crystal's structure and ground state.", "The magnetic order is undecided, since the states that were compared may fill their orbitals differently."]}, "run_times": {"this_property": ["HSE06 single point (18 atoms, 32 k-points, spin-polarised): 47 s on 16 vCPUs (AMD EPYC)."]}}